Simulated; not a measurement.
{"series": "on hydroxylated anatase TiO₂(001), with 4.7 terminal OH per nm²: Ti(OtBu)₄ loses one OtBu after another, the first as it arrives from the gas", "what_changes": "the number of ligands already lost", "about": "These values are gathered from the members' own records, and the series may have further members that aren't given here. A pair of members is compared in the methods that have both. The methods disagree on it if two put it in opposite orders, each by more than any stated margin, and it's otherwise too close to tell if one is within that margin. Signs are counted likewise. A percentage is null where the mean size is within the margin. Agreement between methods doesn't show that they're right.", "quantities": [{"quantity": "the reaction energy, in eV", "methods_and_checks": ["Plane-wave PAW DFT on slabs in the DFT code, with no zero-point terms. A learned potential proposed the structures, r²SCAN+rVV10 converged them, and any other method is a single point on those. This sort of step missed our check against measurements. Against 4 measured apparent activation energies, of silanes with silica's OH and of water with Al–CH₃, with zero-point terms added, r²SCAN+rVV10 was off by 0.27 eV on average (31% of their mean size), and too low in 2. On the same structures the error was 0.26 eV (30%) in HSE06-D3(BJ), 0.28 eV (33%) in rev-vdW-DF2, 0.48 eV (56%) in RPBE. Of 5 differences over 0.3 eV between those cases, r²SCAN+rVV10 had the right sign in 3, and was off by 0.45 eV (55%) on average. One reference was measured in supercritical CO₂, and one is our slope through two measured rates. No barrier of a metal precursor, or on a nitride, was checked. As a rough test of energies, one molecule's ligand exchanges in r²SCAN+rVV10 released this share of a whole cycle's measured heat, which includes the film's condensation: 72% for Al₂O₃. RPBE has no dispersion term, so can put a state that dispersion binds, as it does a large adsorbed molecule, far too high. The methods' agreement is therefore also counted without it."], "members": [{"member": "0", "note": "Its own record lists a doubt.", "r²SCAN+rVV10": -1.21, "HSE06-D3(BJ)": -1.35, "rev-vdW-DF2": -0.97, "RPBE": 0.39, "ωB97M-V": -1.2}, {"member": "1", "note": "Its own record lists a doubt. Its largest rise ends at a product far above its lowest.", "r²SCAN+rVV10": 0.64, "HSE06-D3(BJ)": 0.59, "rev-vdW-DF2": 0.55, "RPBE": -0.56, "ωB97M-V": 0.62}], "agreement": {"margin": 0.03, "all methods but RPBE": {"on_each_member's_sign": {"agree": 2, "disagree": 0}, "on_each_pair's_order": {"agree": 1, "disagree": 0}}, "all methods": {"on_each_member's_sign": {"agree": 0, "disagree": 2}, "on_each_pair's_order": {"agree": 0, "disagree": 1}}, "HSE06-D3(BJ) against r²SCAN+rVV10": {"on_each_member's_sign": {"agree": 2, "disagree": 0}, "on_each_pair's_order": {"agree": 1, "disagree": 0}, "mean_difference": -0.095, "mean_absolute_difference_as_percent_of_the_mean_size": 10.3, "mean_absolute_difference_in_changes_between_members_as_percent_of_their_mean_size": 4.9}, "rev-vdW-DF2 against r²SCAN+rVV10": {"on_each_member's_sign": {"agree": 2, "disagree": 0}, "on_each_pair's_order": {"agree": 1, "disagree": 0}, "mean_difference": 0.075, "mean_absolute_difference_as_percent_of_the_mean_size": 17.8, "mean_absolute_difference_in_changes_between_members_as_percent_of_their_mean_size": 17.8}, "ωB97M-V against r²SCAN+rVV10": {"on_each_member's_sign": {"agree": 2, "disagree": 0}, "on_each_pair's_order": {"agree": 1, "disagree": 0}, "mean_difference": -0.005, "mean_absolute_difference_as_percent_of_the_mean_size": 1.6, "mean_absolute_difference_in_changes_between_members_as_percent_of_their_mean_size": 1.6}, "RPBE against r²SCAN+rVV10": {"on_each_member's_sign": {"agree": 0, "disagree": 2}, "on_each_pair's_order": {"agree": 0, "disagree": 1}, "mean_difference": 0.2, "mean_absolute_difference_as_percent_of_the_mean_size": 151.4, "mean_absolute_difference_in_changes_between_members_as_percent_of_their_mean_size": 151.4}}}]}